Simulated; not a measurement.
{"formula": "C8H12N2O6", "space_group": "P2_1/c", "property": "electric field gradients and quadrupole couplings", "method": {"name": "r²SCAN+rVV10", "program": "dft", "known_error": "In our tests on 74 crystals, 83 quadrupole couplings of various elements lay typically 10% from the measured ones, and within 25% four times in five, though small ones can be far off."}, "notes": ["The gradients are for atoms at rest. Vzz is the tensor's principal value of largest size. A coupling is the size of eQVzz/h, for the isotope's tabulated quadrupole moment Q (Stone, IAEA, INDC(NDS)-0833, 2021). A site's number counts its element's sites in the structure's order.", "Our tests had no ²H, and no ¹⁴N in a molecule. Where water or a CH₃, NH₃ or NH₄ group turns, a measured coupling is an average, and can be far smaller.", "The remaining notes are on the crystal's structure and ground state.", "In a crystal of molecules, the gap in r²SCAN+rVV10 was typically 35 to 45% narrower than by G₀W₀ in our tests."], "caution": "Some of these results are doubtful; see the notes after them.", "structure": {"cell": {"a": 10.224, "b": 4.522, "c": 13.033, "beta": 123.37}, "sites": [["C", "4e", 0.0721, 0.0656, 0.177], ["C", "4e", 0.2592, 0.1811, 0.133], ["C", "4e", 0.3, 0.1251, 0.5597], ["C", "4e", 0.4203, 0.049, 0.9868], ["H", "4e", 0.05, 0.6188, 0.3612], ["H", "4e", 0.087, 0.6689, 0.667], ["H", "4e", 0.146, 0.1276, 0.2735], ["H", "4e", 0.1985, 0.1053, 0.4657], ["H", "4e", 0.3272, 0.5943, 0.1015], ["H", "4e", 0.458, 0.6779, 0.8674], ["O", "4e", 0.1173, 0.2613, 0.6077], ["O", "4e", 0.297, 0.563, 0.4039], ["O", "4e", 0.3471, -0.0028, 0.2067], ["N", "4e", 0.4329, 0.2642, 0.0618]], "relaxed_in": "r²SCAN+rVV10", "starting_structure": "a measured one from the Crystallography Open Database"}, "values": {"sites": {"C1": {"Vzz_1e21_V_per_m2": 5.34, "asymmetry": 0.08}, "C2": {"Vzz_1e21_V_per_m2": 3.69, "asymmetry": 0.91}, "C3": {"Vzz_1e21_V_per_m2": 2.72, "asymmetry": 0.59}, "C4": {"Vzz_1e21_V_per_m2": 3.32, "asymmetry": 0.3}, "H1": {"Vzz_1e21_V_per_m2": 2.68, "asymmetry": 0.09, "isotope": "2H", "quadrupole_coupling_size_MHz": 0.185, "highest_NQR_line_MHz": 0.143}, "H2": {"Vzz_1e21_V_per_m2": 2.72, "asymmetry": 0.11, "isotope": "2H", "quadrupole_coupling_size_MHz": 0.188, "highest_NQR_line_MHz": 0.146}, "H3": {"Vzz_1e21_V_per_m2": 2.75, "asymmetry": 0.1, "isotope": "2H", "quadrupole_coupling_size_MHz": 0.19, "highest_NQR_line_MHz": 0.147}, "H4": {"Vzz_1e21_V_per_m2": 2.76, "asymmetry": 0.08, "isotope": "2H", "quadrupole_coupling_size_MHz": 0.19, "highest_NQR_line_MHz": 0.147}, "H5": {"Vzz_1e21_V_per_m2": 2.61, "asymmetry": 0.07, "isotope": "2H", "quadrupole_coupling_size_MHz": 0.18, "highest_NQR_line_MHz": 0.139}, "H6": {"Vzz_1e21_V_per_m2": 3.25, "asymmetry": 0.16, "isotope": "2H", "quadrupole_coupling_size_MHz": 0.224, "highest_NQR_line_MHz": 0.177}, "O1": {"Vzz_1e21_V_per_m2": 15.2, "asymmetry": 0.33, "isotope": "17O", "quadrupole_coupling_size_MHz": 9.39, "highest_NQR_line_MHz": 2.76}, "O2": {"Vzz_1e21_V_per_m2": -14.3, "asymmetry": 0.25, "isotope": "17O", "quadrupole_coupling_size_MHz": 8.86, "highest_NQR_line_MHz": 2.63}, "O3": {"Vzz_1e21_V_per_m2": -14.9, "asymmetry": 0.04, "isotope": "17O", "quadrupole_coupling_size_MHz": 9.22, "highest_NQR_line_MHz": 2.76}, "N": {"Vzz_1e21_V_per_m2": -6.98, "asymmetry": 0.5, "Vzz_axis": "at 86° to the line to its nearest atom, an H", "isotope": "14N", "quadrupole_coupling_size_MHz": 3.45, "highest_NQR_line_MHz": 3.02}}}, "ground_state": {"method": "r²SCAN+rVV10", "program": "dft", "energy_above_hull_meV_per_atom": 201, "magnetic_order": "none"}, "notes_on_the_results": {"notes": ["By Löwdin's projections, N's p orbital along the axis of Vzz holds 1.58 electrons, and the two across it 1.24 each on average. These counts move charge from anions to cations, so they compare only between sites with like neighbours, and to about 0.03 electron. In our tests such counts followed large changes of a gradient, but not always those of about 10%.", "Where the asymmetry is near 1, Vzz's sign and axis say little.", "The remaining notes are on the crystal's structure and ground state.", "Its volume ends 8% smaller than in the measured structure from which it began. The calculation leaves out thermal and zero-point expansion."]}, "run_times": {"this_property": ["r²SCAN+rVV10 single point with electric field gradients (56 atoms, 80 k-points): 12 s on 16 vCPUs (AMD EPYC).", "r²SCAN+rVV10 single point (56 atoms, 80 k-points): 24 s on 16 vCPUs (Intel Xeon).", "Together these used 9.6 vCPU-minutes."]}}